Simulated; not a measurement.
{"property": "adsorption energy", "adsorbate": "SF4", "adsorbate_name": "sulfur tetrafluoride", "adsorbate_formula": "F4S", "surface": "a free monolayer of MoS₂", "series": ["Adsorption of fluorinating gases on a free monolayer of MoS₂, changing the gas", "Adsorption of compounds of S on a free monolayer of MoS₂, changing the ligands", "Adsorption of the compounds MF4 on a free monolayer of MoS₂, changing the central atom M"], "definition": "The energy of the slab with one adsorbate, less those of the relaxed clean slab and the free adsorbate, so that a negative one means binding. It has no zero-point, thermal or spin–orbit term.", "method": "Plane-wave PAW DFT, with a dipole correction and Gaussian smearing of 0.01 eV, extrapolated to none. r²SCAN+rVV10 relaxed the slabs at a cutoff of 570 eV with a shifted 2×2 mesh. rev-vdW-DF2, RPBE-D3, HSE06-D3 and ωB97M-V are self-consistent single points on those structures, at 510 eV (570 for ωB97M-V). D3 is the dftd3 library's, with zero damping for RPBE and Becke–Johnson damping for HSE06. The free adsorbate is in a box, at Γ. The DFT code's cutoffs are the middle of a smooth edge, and its single points have its search for lower electronic states. The slab's runs have no spin, and that with the adsorbate was tested for a magnetic state.", "slab": "The sheet has the bulk crystal's lattice, and one atom is held so that it can't drift. Its cell has 32 S and 16 Mo, and one adsorbate on one side, which is 0.72 per nm².", "search": "The learned potential PET-MAD with D3 and another learned potential proposed poses from 208 starts and 48 further moves. DFT took a few steps in 10 trials, and went on to relax 4. The search was for the whole molecule, and didn't look for its reactions, whose products may lie much lower. Starts were put in contact, so a barrier may lie between the gas and a structure here.", "known_errors": "Against 9 measured energies of hydrocarbons, N₂ and CO on graphite or graphene, r²SCAN+rVV10 passed our check. It missed them by 0.01 eV on average (3% of their mean), and changes between like cases by 0.02 eV (7%). The other methods' errors in the energies were 6% in rev-vdW-DF2 and 6% in RPBE-D3. None of those adsorbates had F or S, so this case counts as unchecked. In 76 adsorptions of molecules on silicon and, less often, its oxide and nitride, mostly weak ones, the mean differences from our values corrected to CCSD(T) were 8% (0.05 eV) for r²SCAN+rVV10, 10% for rev-vdW-DF2, 12% for ωB97M-V, 15% for RPBE-D3 and 17% for HSE06-D3. In 70 random cases, two searches that were at least as thorough as this one differed by over 0.05 eV in five (by up to 1.2 eV, or about 50%), and in a sixth only one of them found a minimum with the molecule whole. So a lower structure is missed in a few per cent or more. In 25 cases, 1.3 to 2 times the area moved the energy by 0.02 eV on average (1%), and 0.19 at most. In 27 cases on nine crystalline faces, a slab half as thick again moved it by 0.01 eV on average (1%) and 0.08 at most, but on rutile TiO₂(110) the thickness moved it by up to 0.3 eV (12%).", "adsorption_energy_eV": {"r²SCAN+rVV10": -0.28, "rev-vdW-DF2": -0.24, "RPBE-D3": -0.24, "HSE06-D3": -0.34, "ωB97M-V": -0.28}, "agreement": "The 5 functionals agree on the sign. They span 0.10 eV, or 36% of r²SCAN+rVV10's value.", "in_r²SCAN+rVV10": {"geometry": {"about": "A bond here is a distance within 0.4 Å of the sum of two covalent radii, or 0.3 Å with H.", "binding": "No atom of it is within bonding distance of the surface, and it has no ordinary hydrogen bond.", "pair_that_comes_nearest_to_a_bond_ang": {"adsorbate S to surface S": 3.21}, "height_of_its_lowest_S_over_the_outermost_S_ang": 3.0, "its_most_changed_bonds_free_and_adsorbed_ang": {"S–F": [[1.662, 1.67], [1.663, 1.669], [1.562, 1.563], [1.562, 1.563]]}, "largest_move_in_the_slab_but_for_H_ang": {"S": 0.01}, "shortest_distance_to_its_periodic_images_ang": 9.36}, "parts_of_the_energy_eV": {"straining_the_slab": 0.0, "straining_the_adsorbate": 0.0, "joining_the_two_in_those_shapes": -0.28}, "rVV10's_term_within_the_whole_eV": -0.19, "bader_charges_e": {"net_on_the_adsorbate's_atoms": -0.04}, "dipole_of_the_free_adsorbate_debye": 0.59, "shift_of_the_vacuum_level_on_adsorption_eV": 0.17, "vibrations": {"about": "Harmonic and unscaled. The slab is fixed. Modes against the surface are rough, and those under 100 cm⁻¹ aren't listed.", "free_per_cm": [860, 828, 718, 537, 518, 509, 451, 339, 217], "adsorbed_per_cm": [846, 820, 679, 528, 511, 505, 442, 338, 230], "change_of_zero_point_energy_on_adsorption_eV": 0.01}, "structure": {"about": "In Å, from the slab's nearest atom, with z along the outward normal.", "cell_ang": [[12.693, 0.0, 0.0], [-6.346, 10.992, 0.0], [0.0, 0.0, 24.0]], "adsorbate": ["S 0.97 0.54 3.01", "F 1.42 0.84 4.47", "F -0.34 -0.27 3.29", "F 1.79 -0.91 3.12", "F 0.04 1.93 3.07"], "nearest_atoms_of_the_slab": ["S 0.00 0.00 0.00", "S 3.18 0.00 0.01", "S 1.59 2.75 0.01", "S -1.59 2.75 0.01", "S 1.59 -2.75 0.01", "S -1.58 -2.75 0.01", "S -3.17 0.00 0.01", "Mo 1.59 0.92 -1.54", "S 4.76 -2.75 0.01", "S 0.00 5.50 0.01"]}}, "orbital_levels_from_the_vacuum_eV": {"about": "A thin slab's edges differ from a thick crystal's, and may be those of either face. An empty level within 1.2 eV of the vacuum is left out.", "r²SCAN+rVV10": {"clean_slab_over_the_whole_zone": {"highest_filled": -6.16, "lowest_empty": -4.4}, "free_adsorbate": {"highest_filled": -8.72, "lowest_empty": -3.04}, "clean_slab_on_the_mesh": {"highest_filled": -6.19, "lowest_empty": -4.34}, "with_the_adsorbate_on_the_mesh": {"highest_filled": -6.35, "lowest_empty": -4.51, "shares_of_those_on_the_adsorbate": [0.01, 0.0]}}, "HSE06": {"clean_slab_over_the_whole_zone": {"highest_filled": -6.38, "lowest_empty": -4.23}, "free_adsorbate": {"highest_filled": -9.65, "lowest_empty": -2.61}, "clean_slab_on_the_mesh": {"highest_filled": -6.44, "lowest_empty": -4.16}, "with_the_adsorbate_on_the_mesh": {"highest_filled": -6.63, "lowest_empty": -4.36, "shares_of_those_on_the_adsorbate": [0.0, 0.0]}}}, "runs_below": "They are those on the slab with its adsorbate, and any that ran out of memory. The references' had like inputs, and are left out with their warnings. The first steps were stopped after six on purpose, which the DFT code can call a failure.", "run_times": ["relaxations with a learned potential, and not DFT (53 atoms): 10 s on one shared H100.", "search for poses with the learned potential PET-MAD-S 1.6.0 and D3 (53 atoms): 522 s on 16 vCPUs (AMD EPYC).", "r²SCAN+rVV10 first steps from several poses in the DFT code, 3 runs (53 atoms): 216 to 814 s each on 8 vCPUs (AMD EPYC, Intel Xeon).", "r²SCAN+rVV10 relaxation, 4 runs (53 atoms): 52 to 254 s each on 8 vCPUs (AMD EPYC, Intel Xeon).", "r²SCAN+rVV10 forces at displaced structures, for vibrations, in the DFT code (53 atoms): 1,529 s on 8 vCPUs (Intel Xeon).", "r²SCAN+rVV10 single point, 2 runs (53 atoms): 1,307 to 1,566 s each on 8 vCPUs (Intel Xeon).", "rev-vdW-DF2 and RPBE single points (53 atoms): 50 s on 8 vCPUs (AMD EPYC).", "HSE06 single point (53 atoms): 824 s on 8 vCPUs (Intel Xeon).", "run in the DFT code that needed more memory: 2,575 s on 8 vCPUs (Intel Xeon).", "ωB97M-V single point (53 atoms): 2,069 s on 16 vCPUs (Intel Xeon)."]}